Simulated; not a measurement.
{"formula": "Hf4TiN4", "space_group": "I4/m", "property": "pair of antisites", "of": {"defect": "Hf and Ti on each other's sites", "charge": 0}, "method": {"name": "r²SCAN supercell, relaxed in a fixed cell", "program": "dft", "known_error": "It wasn't checked against measurement; in our tests larger cells changed it by up to 0.52 eV, and may change it by more where the two atoms aren't neighbours or leave their sites."}, "notes": ["Two nearby atoms of unlike elements, from among Hf and Ti, were exchanged in a ferromagnetic supercell of 72 atoms that repeats every 9.9 Å, and all atoms were relaxed in the fixed cell.", "The values leave out spin–orbit coupling."], "caution": "The crystal's structure or ground state is in some doubt; see the notes after the results.", "structure": {"cell": {"a": 7.014, "c": 4.55}, "sites": [["Hf", "8h", 0.1961, 0.3943, 0], ["Ti", "2a", 0, 0, 0], ["N", "8h", 0.0979, 0.7018, 0]], "relaxed_in": "r²SCAN", "starting_structure": "a calculated one from the Alexandria database"}, "values": {"energy_to_exchange_two_nearby_atoms_eV": 0.11}, "ground_state": {"method": "r²SCAN", "program": "dft", "energy_above_hull_meV_per_atom": 53, "magnetic_order": "ferromagnetic", "kind_of_order_is_decided_in_this_method": false}, "notes_on_the_results": {"notes": ["The cheapest pair is Hf–Ti (3.20 Å), whose exchange takes 0.11 eV.", "The mean distance to the atoms that were nearest to each site goes from 2.24 to 2.19 Å with Ti on Hf's site (5 N, which end at 2.08 to 2.25 Å) and from 2.20 to 2.24 Å with Hf on Ti's site (4 N).", "It changes the crystal's net moment by −0.64 μB.", "A learned potential (PET-OMat) gave DFT its first guesses, and found no other low minimum by pushing the atoms around this pair, leaving aside any in which it goes back. Also relaxed: Hf–Ti (3.09 Å), at the same energy.", "The remaining notes are on the crystal's structure and ground state.", "The magnetic order is undecided, since the lowest states are too close to rank with confidence. DFT often gives a metal weak moments that the real one lacks, so this one's may not be real."]}, "run_times": {"this_property": ["The learned potential PET-OMat, relaxations of a supercell with an antisite pair (72 atoms, 2 defect positions): 19 s on 16 vCPUs (AMD EPYC).", "r²SCAN relaxation in a fixed cell, 3 runs (72 atoms, 16 k-points, spin-polarised, 4 steps): 2.6 to 3.7 min each on 16 vCPUs (AMD EPYC), summing to 9.0 min.", "r²SCAN single point, 8 runs (spin-polarised): from 2.0 min (9 atoms, 1,600 k-points) to 27 min (72 atoms, 200 k-points) on 16 vCPUs (AMD EPYC), summing to 52 min.", "r²SCAN single point (9 atoms, 128 k-points, spin-polarised): 36 s on 4 vCPUs (AMD EPYC).", "r²SCAN single point (72 atoms, 200 k-points, spin-polarised): 11 min on 32 vCPUs (AMD EPYC).", "Together these used 22 vCPU-hours.", "Its runs, timed or not, include those on the perfect crystal."]}}